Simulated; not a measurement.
{"material": "amorphous BaO on Si", "family": "amorphous insulators on silicon, germanium and other cubic channels", "design": {"channel": "Si", "host": "Ba", "guest": null, "share": 0.3, "nitrogen": 0}, "what": "one periodic stack of partly crystallised BaO and Si(001), with two interfaces", "formula": "Ba49O65Si88", "method": "A stack is periodic, with two abrupt interfaces on Si(001), and has no native oxide, interlayer, hydrogen or fixed charge. The insulator has just enough extra anions to take the electrons of the faces' cut bonds. The insulator was melted and quenched between the faces by the learned potential PET-MAD, with every mass set to 25 u, under restraints that keep the channel whole, its back bonds free of anions, the anions apart and the film unpolarised. Then r²SCAN relaxed it for up to about eight steps at one k-point, with the channel's inner planes held, and lined up the two sides by the potentials at their atoms. The insulator's edges are medians over 6 cells of the glass alone, which PET-MAD quenched and r²SCAN relaxed. They are from PBE0 with 1/ε∞ of exact exchange, in one snapshot of PET-MAD's zero-point and 300 K vibrations. The channel's edges are HSE06's at r²SCAN's lattice, with the valence edge raised as spin–orbit coupling raises r²SCAN's. The code is our DFT code, but for the channel's lattice and spin–orbit shift and the glass's ε∞, which are VASP's.", "check_against_measurements": {"summary": "This method failed its check, against internal photoemission from one group on 12 channels and photoemission from seven groups on silicon. Between channels, a change in the insulator's conduction edge over the channel's valence edge was 0.68 eV off (root mean square), where 0.5 was allowed and predicting no change gives 0.70. A change of insulator was 0.69 eV off for electrons, against 0.64, and 0.87 for holes, against 0.92. Without silica, both were about twice as far off as predicting no change. Against internal photoemission, the conduction edges of insulators other than silica lay 0.5 eV too low on silicon, on average, and 0.5 eV too high on germanium. Barriers for holes were 0.7 eV too high on average, and Al₂O₃'s and HfO₂'s on silicon 0.9 to 2.3 eV too high. Nine of the alloy channels weren't compared, SiGe among them. The channel's gap, which the barrier for electrons subtracts, is unchecked, as are the density, the permittivity and the bonds.", "properties": {}}, "caveats": ["The potential feels no long-range field, and it sets where the ions near the interface end up, and so the interface's dipole. Melting eight pairs again in r²SCAN moved their mean barriers by up to 0.7 eV, and the standard errors leave that out.", "A stack has a gap if r²SCAN gives it over 0.3 eV at its one k-point. The others are averaged in, and the mean is unsound if they are the majority.", "By our own rule, a cell is partly crystallised if its cations' strongest Bragg peak is over half a perfect crystal's. Glassy ones have 0.15 to 0.4 of it, and some lie between.", "The hybrid's gaps of these glasses can miss those of real films by about 2 eV either way. Silica's is 9.9 eV against a measured 8.9 (Afanas'ev and Stesmans, 2000)."], "this_stack": {"electron_barrier_ev": null, "hole_barrier_ev": null, "r2scan_gap_at_one_k_point_ev": 0.056}, "mean_of_all_stacks": {"electron_barrier_ev": null, "hole_barrier_ev": null, "percent_with_a_gap": 40.0}, "partly_crystallised": true, "strongest_bragg_peak_of_the_cations": 0.626, "mean_atom_of_the_channel_faces": {"bonds_to_insulator_anions": 2.062, "bonds_to_insulator_cations": 0.0, "bonds_along_the_face": 0.0, "share_with_under_four_bonds": 0.0}, "largest_force_left_ev_angstrom": 0.166, "quench_ps": 13.8, "structure_from_learned_potential": {"lattice_angstrom": [[10.88, 0.0, 0.0], [0.0, 10.88, 0.0], [0.0, 0.0, 40.904]], "sites_fractional": [["Si", 0.0095, 0.0296, 0.3336], ["Si", 0.231, 0.2324, 0.3354], ["Si", 0.026, 0.5052, 0.3296], ["Si", 0.2245, 0.7304, 0.3333], ["Si", 0.5239, 0.0159, 0.3322], ["Si", 0.7323, 0.2342, 0.3332], ["Si", 0.5095, 0.5209, 0.3332], ["Si", 0.7311, 0.7288, 0.3328], ["Si", 0.1355, 0.37, 0.2974], ["Si", 0.3735, 0.1229, 0.3016], ["Si", 0.1179, 0.8783, 0.3018], ["Si", 0.3724, 0.6303, 0.2993], ["Si", 0.62, 0.3759, 0.301], ["Si", 0.8737, 0.1317, 0.2985], ["Si", 0.6291, 0.874, 0.2989], ["Si", 0.8748, 0.6189, 0.3002], ["Si", 0.0011, 0.2522, 0.2653], ["Si", 0.2488, 0.9981, 0.2674], ["Si", 0.9977, 0.7504, 0.2671], ["Si", 0.2545, 0.5013, 0.2653], ["Si", 0.4968, 0.2492, 0.2672], ["Si", 0.7529, 0.0004, 0.2658], ["Si", 0.4998, 0.7523, 0.2659], ["Si", 0.748, 0.497, 0.2666], ["Si", 0.125, 0.125, 0.2327], ["Si", 0.375, 0.375, 0.2327], ["Si", 0.125, 0.625, 0.2327], ["Si", 0.375, 0.875, 0.2327], ["Si", 0.625, 0.125, 0.2327], ["Si", 0.875, 0.375, 0.2327], ["Si", 0.625, 0.625, 0.2327], ["Si", 0.875, 0.875, 0.2327], ["Si", 0.0, 0.0, 0.1995], ["Si", 0.25, 0.25, 0.1995], ["Si", 0.0, 0.5, 0.1995], ["Si", 0.25, 0.75, 0.1995], ["Si", 0.5, 0.0, 0.1995], ["Si", 0.75, 0.25, 0.1995], ["Si", 0.5, 0.5, 0.1995], ["Si", 0.75, 0.75, 0.1995], ["Si", 0.125, 0.375, 0.1662], ["Si", 0.375, 0.125, 0.1662], ["Si", 0.125, 0.875, 0.1662], ["Si", 0.375, 0.625, 0.1662], ["Si", 0.625, 0.375, 0.1662], ["Si", 0.875, 0.125, 0.1662], ["Si", 0.625, 0.875, 0.1662], ["Si", 0.875, 0.625, 0.1662], ["Si", 0.0, 0.25, 0.133], ["Si", 0.25, 0.0, 0.133], ["Si", 0.0, 0.75, 0.133], ["Si", 0.25, 0.5, 0.133], ["Si", 0.5, 0.25, 0.133], ["Si", 0.75, 0.0, 0.133], ["Si", 0.5, 0.75, 0.133], ["Si", 0.75, 0.5, 0.133], ["Si", 0.125, 0.125, 0.0997], ["Si", 0.375, 0.375, 0.0997], ["Si", 0.125, 0.625, 0.0997], ["Si", 0.375, 0.875, 0.0997], ["Si", 0.625, 0.125, 0.0997], ["Si", 0.875, 0.375, 0.0997], ["Si", 0.625, 0.625, 0.0997], ["Si", 0.875, 0.875, 0.0997], ["Si", 0.0033, 0.9968, 0.067], ["Si", 0.2459, 0.2555, 0.0664], ["Si", 0.0005, 0.5019, 0.0648], ["Si", 0.2525, 0.7475, 0.066], ["Si", 0.4986, 0.002, 0.0651], ["Si", 0.7492, 0.2502, 0.0664], ["Si", 0.4991, 0.4992, 0.0665], ["Si", 0.7486, 0.7522, 0.0657], ["Si", 0.1288, 0.3814, 0.0302], ["Si", 0.3687, 0.1313, 0.0331], ["Si", 0.1301, 0.8749, 0.0324], ["Si", 0.3647, 0.6118, 0.0338], ["Si", 0.6253, 0.3729, 0.0324], ["Si", 0.876, 0.1226, 0.0352], ["Si", 0.6243, 0.8773, 0.0311], ["Si", 0.8744, 0.6278, 0.0311], ["Si", 0.0116, 0.2294, 0.0012], ["Si", 0.2276, 0.0268, 0.9991], ["Si", 0.9842, 0.7751, 0.9987], ["Si", 0.2568, 0.4391, 0.983], ["Si", 0.4812, 0.2652, 0.9994], ["Si", 0.7774, 0.9859, 0.9989], ["Si", 0.5065, 0.7239, 0.0033], ["Si", 0.7234, 0.5219, 0.999], ["O", 0.6122, 0.776, 0.7304], ["Ba", 0.2804, 0.1018, 0.6981], ["Ba", 0.2325, 0.8572, 0.4854], ["Ba", 0.9359, 0.1115, 0.699], ["Ba", 0.0317, 0.5168, 0.4768], ["Ba", 0.6929, 0.9513, 0.6627], ["O", 0.8537, 0.1766, 0.8898], ["O", 0.0014, 0.4336, 0.3633], ["O", 0.7603, 0.1141, 0.7354], ["O", 0.7899, 0.1948, 0.6599], ["Ba", 0.548, 0.9347, 0.5614], ["O", 0.4073, 0.8339, 0.4407], ["O", 0.4308, 0.3759, 0.8919], ["O", 0.488, 0.4165, 0.8072], ["O", 0.2824, 0.9912, 0.9635], ["O", 0.6534, 0.1766, 0.4435], ["Ba", 0.0305, 0.2875, 0.8555], ["O", 0.2353, 0.4035, 0.4487], ["Ba", 0.1951, 0.2091, 0.4765], ["O", 0.1094, 0.1184, 0.9897], ["Ba", 0.9847, 0.0596, 0.9319], ["O", 0.4503, 0.0296, 0.8868], ["O", 0.6246, 0.6205, 0.34], ["Ba", 0.5982, 0.6081, 0.7826], ["Ba", 0.7711, 0.6238, 0.7017], ["Ba", 0.4689, 0.3201, 0.4197], ["O", 0.2697, 0.7642, 0.3696], ["Ba", 0.6825, 0.695, 0.4733], ["Ba", 0.0023, 0.2302, 0.4026], ["O", 0.4582, 0.7683, 0.9678], ["O", 0.0142, 0.8114, 0.5057], ["Ba", 0.529, 0.6075, 0.6221], ["O", 0.2347, 0.9057, 0.728], ["O", 0.6476, 0.4996, 0.4383], ["Ba", 0.7927, 0.5112, 0.3907], ["O", 0.398, 0.3822, 0.9849], ["Ba", 0.9683, 0.8141, 0.4092], ["O", 0.6023, 0.8202, 0.6211], ["Ba", 0.4947, 0.5442, 0.9331], ["O", 0.9847, 0.5922, 0.4237], ["Ba", 0.2457, 0.9646, 0.8545], ["O", 0.1192, 0.6217, 0.3391], ["O", 0.8843, 0.8837, 0.9898], ["Ba", 0.218, 0.449, 0.681], ["Ba", 0.7438, 0.3459, 0.4778], ["O", 0.2579, 0.5584, 0.7332], ["Ba", 0.4961, 0.2115, 0.8475], ["O", 0.7768, 0.8781, 0.4421], ["Ba", 0.4716, 0.9941, 0.7714], ["Ba", 0.8741, 0.7298, 0.5448], ["O", 0.4167, 0.7711, 0.8044], ["Ba", 0.7879, 0.8846, 0.7576], ["O", 0.3884, 0.9562, 0.5217], ["O", 0.3542, 0.6079, 0.6594], ["O", 0.0331, 0.7274, 0.9637], ["O", 0.0926, 0.0041, 0.4438], ["Ba", 0.2042, 0.5129, 0.3966], ["Ba", 0.895, 0.9945, 0.4832], ["O", 0.7599, 0.4798, 0.9621], ["O", 0.2657, 0.278, 0.3714], ["Ba", 0.5276, 0.0018, 0.4709], ["Ba", 0.7314, 0.251, 0.7834], ["O", 0.963, 0.69, 0.7542], ["Ba", 0.5464, 0.8324, 0.8521], ["O", 0.2635, 0.5641, 0.9618], ["O", 0.9375, 0.1842, 0.8085], ["O", 0.4541, 0.4947, 0.3688], ["O", 0.7077, 0.8713, 0.5241], ["Ba", 0.7146, 0.035, 0.3977], ["O", 0.3639, 0.1316, 0.4441], ["Ba", 0.5266, 0.9716, 0.9441], ["O", 0.4393, 0.1939, 0.7295], ["Ba", 0.1049, 0.0609, 0.7779], ["O", 0.178, 0.3495, 0.959], ["O", 0.7315, 0.7561, 0.8162], ["O", 0.9595, 0.2866, 0.4621], ["O", 0.7457, 0.0408, 0.9631], ["Ba", 0.6341, 0.2937, 0.7015], ["Ba", 0.996, 0.4482, 0.7492], ["Ba", 0.2783, 0.9985, 0.4008], ["O", 0.6802, 0.4879, 0.6572], ["O", 0.7694, 0.7677, 0.3692], ["Ba", 0.944, 0.6811, 0.8192], ["O", 0.7832, 0.2685, 0.3689], ["Ba", 0.0651, 0.7514, 0.7007], ["O", 0.4052, 0.6967, 0.891], ["Ba", 0.4965, 0.7327, 0.3942], ["Ba", 0.7268, 0.2605, 0.9378], ["O", 0.1234, 0.1262, 0.3428], ["Ba", 0.3455, 0.5277, 0.8501], ["Ba", 0.9974, 0.4983, 0.9529], ["O", 0.1306, 0.5038, 0.8131], ["O", 0.6262, 0.1262, 0.3396], ["O", 0.306, 0.1133, 0.8068], ["Ba", 0.8644, 0.3921, 0.6385], ["O", 0.4948, 0.9603, 0.3679], ["O", 0.1367, 0.1198, 0.8872], ["Ba", 0.2524, 0.7714, 0.9385], ["O", 0.1302, 0.2377, 0.7263], ["O", 0.6144, 0.6234, 0.9924], ["Ba", 0.212, 0.7062, 0.7811], ["O", 0.9377, 0.2647, 0.968], ["Ba", 0.8408, 0.0144, 0.8432], ["Ba", 0.3988, 0.7319, 0.7075], ["O", 0.8794, 0.8768, 0.6928], ["O", 0.9486, 0.0043, 0.3686], ["O", 0.9916, 0.5117, 0.6837], ["O", 0.0449, 0.8878, 0.8202], ["O", 0.82, 0.5617, 0.508], ["O", 0.5227, 0.1962, 0.9662], ["Ba", 0.3194, 0.3402, 0.7699], ["O", 0.6364, 0.0582, 0.8129], ["Ba", 0.3124, 0.2107, 0.9243], ["O", 0.7484, 0.4437, 0.7429]]}, "structure_after_r2scan": {"lattice_angstrom": [[10.88, 0.0, 0.0], [0.0, 10.88, 0.0], [0.0, 0.0, 40.904]], "sites_fractional": [["Si", 0.0079, 0.0332, 0.3336], ["Si", 0.2331, 0.2292, 0.3338], ["Si", 0.025, 0.5039, 0.3296], ["Si", 0.2178, 0.7328, 0.3344], ["Si", 0.5238, 0.0146, 0.3313], ["Si", 0.7203, 0.2403, 0.3339], ["Si", 0.5121, 0.523, 0.3331], ["Si", 0.7331, 0.729, 0.3312], ["Si", 0.1367, 0.3714, 0.2974], ["Si", 0.3727, 0.1197, 0.3004], ["Si", 0.1137, 0.8788, 0.3017], ["Si", 0.3704, 0.6333, 0.3007], ["Si", 0.6149, 0.3771, 0.2997], ["Si", 0.8702, 0.1378, 0.3], ["Si", 0.6309, 0.8757, 0.2981], ["Si", 0.8745, 0.6164, 0.2995], ["Si", 0.0007, 0.2526, 0.2657], ["Si", 0.2468, 0.9958, 0.267], ["Si", 0.997, 0.7491, 0.2669], ["Si", 0.256, 0.5032, 0.2656], ["Si", 0.4952, 0.2478, 0.2664], ["Si", 0.755, 0.0036, 0.2659], ["Si", 0.4991, 0.7521, 0.2662], ["Si", 0.7469, 0.4959, 0.2661], ["Si", 0.125, 0.125, 0.2327], ["Si", 0.375, 0.375, 0.2327], ["Si", 0.125, 0.625, 0.2327], ["Si", 0.375, 0.875, 0.2327], ["Si", 0.625, 0.125, 0.2327], ["Si", 0.875, 0.375, 0.2327], ["Si", 0.625, 0.625, 0.2327], ["Si", 0.875, 0.875, 0.2327], ["Si", 0.0, 0.0, 0.1995], ["Si", 0.25, 0.25, 0.1995], ["Si", 0.0, 0.5, 0.1995], ["Si", 0.25, 0.75, 0.1995], ["Si", 0.5, 0.0, 0.1995], ["Si", 0.75, 0.25, 0.1995], ["Si", 0.5, 0.5, 0.1995], ["Si", 0.75, 0.75, 0.1995], ["Si", 0.125, 0.375, 0.1662], ["Si", 0.375, 0.125, 0.1662], ["Si", 0.125, 0.875, 0.1662], ["Si", 0.375, 0.625, 0.1662], ["Si", 0.625, 0.375, 0.1662], ["Si", 0.875, 0.125, 0.1662], ["Si", 0.625, 0.875, 0.1662], ["Si", 0.875, 0.625, 0.1662], ["Si", 0.0, 0.25, 0.133], ["Si", 0.25, 0.0, 0.133], ["Si", 0.0, 0.75, 0.133], ["Si", 0.25, 0.5, 0.133], ["Si", 0.5, 0.25, 0.133], ["Si", 0.75, 0.0, 0.133], ["Si", 0.5, 0.75, 0.133], ["Si", 0.75, 0.5, 0.133], ["Si", 0.125, 0.125, 0.0997], ["Si", 0.375, 0.375, 0.0997], ["Si", 0.125, 0.625, 0.0997], ["Si", 0.375, 0.875, 0.0997], ["Si", 0.625, 0.125, 0.0997], ["Si", 0.875, 0.375, 0.0997], ["Si", 0.625, 0.625, 0.0997], ["Si", 0.875, 0.875, 0.0997], ["Si", 0.0026, 0.9967, 0.0673], ["Si", 0.2455, 0.255, 0.0666], ["Si", 0.0008, 0.5017, 0.0647], ["Si", 0.2527, 0.7472, 0.0665], ["Si", 0.4985, 0.0014, 0.0658], ["Si", 0.7485, 0.2507, 0.0667], ["Si", 0.4985, 0.4997, 0.0668], ["Si", 0.7484, 0.7516, 0.0657], ["Si", 0.127, 0.3789, 0.0302], ["Si", 0.3668, 0.1273, 0.0341], ["Si", 0.1278, 0.8723, 0.033], ["Si", 0.3631, 0.6111, 0.0342], ["Si", 0.6224, 0.3718, 0.0328], ["Si", 0.8738, 0.1215, 0.0359], ["Si", 0.621, 0.8759, 0.0317], ["Si", 0.8738, 0.6265, 0.0311], ["Si", 0.0093, 0.2261, 0.002], ["Si", 0.2252, 0.0229, 0.0001], ["Si", 0.9827, 0.7756, 0.9987], ["Si", 0.2487, 0.4334, 0.9829], ["Si", 0.4767, 0.2622, 0.0007], ["Si", 0.7739, 0.9839, 0.0009], ["Si", 0.5043, 0.7228, 0.004], ["Si", 0.72, 0.5206, 0.9997], ["O", 0.6321, 0.7839, 0.7256], ["Ba", 0.3145, 0.0455, 0.7012], ["Ba", 0.277, 0.8623, 0.4837], ["Ba", 0.9659, 0.0895, 0.6938], ["Ba", 0.0623, 0.5388, 0.4758], ["Ba", 0.6972, 0.9089, 0.6715], ["O", 0.8198, 0.1652, 0.8887], ["O", 0.996, 0.4258, 0.3621], ["O", 0.8165, 0.0929, 0.7374], ["O", 0.8092, 0.189, 0.6607], ["Ba", 0.5859, 0.9055, 0.5622], ["O", 0.4784, 0.8204, 0.4466], ["O", 0.4431, 0.354, 0.895], ["O", 0.5038, 0.3747, 0.8136], ["O", 0.2788, 0.9852, 0.9644], ["O", 0.7362, 0.1576, 0.4406], ["Ba", 0.011, 0.2838, 0.861], ["O", 0.258, 0.4323, 0.4515], ["Ba", 0.2291, 0.2307, 0.4725], ["O", 0.1099, 0.1174, 0.99], ["Ba", 0.9745, 0.0492, 0.936], ["O", 0.4526, 0.0142, 0.8879], ["O", 0.6251, 0.6245, 0.3405], ["Ba", 0.6167, 0.5642, 0.793], ["Ba", 0.7906, 0.5907, 0.7091], ["Ba", 0.5432, 0.3114, 0.4122], ["O", 0.2565, 0.7743, 0.3711], ["Ba", 0.6982, 0.6934, 0.4716], ["Ba", 0.9478, 0.2272, 0.4072], ["O", 0.4549, 0.763, 0.9679], ["O", 0.0638, 0.7837, 0.5032], ["Ba", 0.522, 0.5907, 0.6313], ["O", 0.2622, 0.8515, 0.7331], ["O", 0.685, 0.4786, 0.4402], ["Ba", 0.8132, 0.5342, 0.3912], ["O", 0.3888, 0.374, 0.985], ["Ba", 0.0177, 0.8098, 0.4043], ["O", 0.6056, 0.7964, 0.627], ["Ba", 0.4886, 0.5344, 0.9362], ["O", 0.0127, 0.5918, 0.4207], ["Ba", 0.2477, 0.9718, 0.8557], ["O", 0.1148, 0.6219, 0.3409], ["O", 0.882, 0.8841, 0.9906], ["Ba", 0.2132, 0.4089, 0.688], ["Ba", 0.7811, 0.3439, 0.4826], ["O", 0.2433, 0.511, 0.7435], ["Ba", 0.5496, 0.1951, 0.8567], ["O", 0.8185, 0.8565, 0.4403], ["Ba", 0.4889, 0.9545, 0.7749], ["Ba", 0.9148, 0.7231, 0.5432], ["O", 0.4381, 0.7296, 0.8027], ["Ba", 0.8143, 0.865, 0.7566], ["O", 0.4369, 0.955, 0.5232], ["O", 0.3491, 0.5854, 0.6702], ["O", 0.0294, 0.735, 0.9625], ["O", 0.1336, 0.9948, 0.4436], ["Ba", 0.2173, 0.4831, 0.3942], ["Ba", 0.9317, 0.9781, 0.4799], ["O", 0.7545, 0.4788, 0.9624], ["O", 0.2837, 0.2662, 0.3695], ["Ba", 0.5686, 0.0124, 0.472], ["Ba", 0.746, 0.2186, 0.7837], ["O", 0.9723, 0.6594, 0.7602], ["Ba", 0.5422, 0.8038, 0.8559], ["O", 0.2574, 0.5636, 0.9641], ["O", 0.9504, 0.1728, 0.8117], ["O", 0.4626, 0.4914, 0.3693], ["O", 0.7519, 0.8672, 0.523], ["Ba", 0.7229, 0.9855, 0.3953], ["O", 0.4132, 0.1424, 0.4417], ["Ba", 0.5249, 0.9672, 0.9468], ["O", 0.4759, 0.1455, 0.7311], ["Ba", 0.101, 0.0473, 0.7774], ["O", 0.1736, 0.3508, 0.956], ["O", 0.7325, 0.7037, 0.8318], ["O", 0.9947, 0.2942, 0.4647], ["O", 0.7414, 0.0379, 0.9648], ["Ba", 0.6584, 0.2686, 0.7028], ["Ba", 0.0272, 0.4278, 0.7638], ["Ba", 0.293, 0.036, 0.3977], ["O", 0.6833, 0.4694, 0.6635], ["O", 0.7807, 0.7689, 0.367], ["Ba", 0.9509, 0.6657, 0.826], ["O", 0.7547, 0.2917, 0.3696], ["Ba", 0.0865, 0.7123, 0.7033], ["O", 0.3947, 0.6703, 0.8904], ["Ba", 0.4789, 0.7314, 0.3925], ["Ba", 0.7198, 0.2583, 0.9409], ["O", 0.1235, 0.127, 0.3429], ["Ba", 0.344, 0.4907, 0.8527], ["Ba", 0.9909, 0.5003, 0.958], ["O", 0.1046, 0.4788, 0.8233], ["O", 0.6217, 0.1262, 0.3415], ["O", 0.31, 0.0838, 0.8031], ["Ba", 0.8676, 0.3865, 0.6384], ["O", 0.4914, 0.9512, 0.366], ["O", 0.1216, 0.1095, 0.8895], ["Ba", 0.2497, 0.7673, 0.9386], ["O", 0.167, 0.1925, 0.7245], ["O", 0.6131, 0.6237, 0.9928], ["Ba", 0.217, 0.7016, 0.7862], ["O", 0.9351, 0.2597, 0.9684], ["Ba", 0.854, 0.9941, 0.8465], ["Ba", 0.42, 0.674, 0.7209], ["O", 0.9089, 0.8533, 0.6969], ["O", 0.9464, 0.0053, 0.3688], ["O", 0.9971, 0.4881, 0.6837], ["O", 0.0603, 0.87, 0.8207], ["O", 0.8421, 0.5568, 0.5096], ["O", 0.5181, 0.1917, 0.9675], ["Ba", 0.3558, 0.2876, 0.7711], ["O", 0.6596, 0.024, 0.8138], ["Ba", 0.3065, 0.2008, 0.9271], ["O", 0.7396, 0.4237, 0.7493]]}, "definitions": "The barrier for holes is the channel's valence edge less the insulator's, and that for electrons is the insulator's conduction edge less the channel's. By our own rule, the glass's valence edge passes over one filled level for every 20 anions, which in oxides usually puts it 0.2 to 0.7 eV under the highest, and with nitrogen can put it further. Its conduction edge passes over up to as many empty levels that are spread over fewer than ten atoms.", "notes_on_the_results": {"why_null": "Most of this design's stacks have no gap, so charge can cross their interfaces and pin the line-up. The mean barriers are left null, as are those of each stack with no gap."}, "run_times": ["r²SCAN and HSE06 on the channel's crystal in our DFT code (8 atoms): 26 s on 16 vCPUs (Intel Xeon).", "melt, quench and vibrations of the glass with PET-MAD, 6 runs (88 atoms): 935 to 1,506 s each on 4 vCPUs (AMD EPYC).", "r²SCAN relaxation of the glass in our DFT code, 6 runs (88 atoms): 201 to 2,735 s each on 16 vCPUs (AMD EPYC, Intel Xeon).", "levels of the glass in our DFT code, once with HSE06 and twice with dielectric-dependent PBE0, 6 runs (88 atoms): 299 to 526 s each on 16 vCPUs (AMD EPYC, Intel Xeon).", "melt and quench of the insulator on the channel with PET-MAD, 10 runs (202 atoms): 509 to 1,329 s each on 16 vCPUs (AMD EPYC, Intel Xeon).", "r²SCAN relaxation of the stack in our DFT code, 10 runs (202 atoms): 204 to 875 s each on 16 vCPUs (AMD EPYC, Intel Xeon)."]}